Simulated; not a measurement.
{"formula": "NaPt2Se3", "space_group": "P6_3mc", "property": "relaxed structure and formation energy", "method": {"name": "r²SCAN", "program": "our DFT code", "known_error": "On compounds other than oxides and halides in our tests, it missed measured formation enthalpies by 0.06 eV per atom and volumes by 1.6% on average. Its competing phases and elements may have used any of our builds. Put on one zero, their energies agreed within 0.13 meV per atom in nine of ten, but about one magnetic run in fifty ended in another state."}, "notes": ["A learned potential took the relaxation's first steps, and DFT finished it. No distortion of lower symmetry was looked for, except any that an order of spins or orbitals brings, so the crystal may be unstable against one.", "The values with spin–orbit coupling rest on a further run, with no atom moved. All the others leave it out. In our tests on six compounds, our DFT code and VASP differed by 0.01 eV per atom on average in the coupling's effect on the formation energy.", "The hull is built from a list of measured and predicted phases of these elements, in the same method. Most of those were relaxed by a learned potential and then loosely by DFT, which in a few left the potential's cell as it was.", "In our tests the cohesive energies of 22 transition metals missed by 0.4 eV per atom on average, and a compound carries its elements' errors in proportion.", "A label such as Na1 counts that element's sites, in the structure's order.", "The formation energy is relative to bcc Na, fcc Pt and trigonal Se.", "The gap in r²SCAN is typically 20 to 30% too narrow, by our tests.", "With spin–orbit coupling a gap in r²SCAN is usually too narrow, so it needn't be nearer the real one than the gap without."], "caution": "Some of these results are doubtful; see the notes after them.", "structure": {"cell": {"a": 7.418, "c": 11.555}, "sites": [["Na", "2a", 0, 0, 0], ["Na", "2b", "1/3", "2/3", 0.1216], ["Pt", "2b", "1/3", "2/3", 0.8066], ["Pt", "6c", 0.1659, 0.8341, 0.314], ["Se", "6c", 0.16, 0.84, 0.7034], ["Se", "6c", 0.4988, 0.5012, 0.4194]], "relaxed_in": "r²SCAN", "before_relaxation": {"source": "a calculated one from the Materials Project", "space_group": "P6_3mc", "cell": {"a": 7.423, "c": 11.518}, "sites": [["Na", "2a", 0, 0, 0], ["Na", "2b", "1/3", "2/3", 0.123], ["Pt", "2b", "1/3", "2/3", 0.8073], ["Pt", "6c", 0.1659, 0.8341, 0.3148], ["Se", "6c", 0.1599, 0.8401, 0.7038], ["Se", "6c", 0.4988, 0.5012, 0.4204]]}}, "values": {"formation_energy_eV_per_atom": -0.679, "energy_above_hull_meV_per_atom": 0, "cohesive_energy_eV_per_atom": 4.02, "band_gap_eV": 1.18, "gap_is_direct": false, "least_direct_gap_eV": 1.2, "density_g_per_cm3": 7.84, "volume_Å3_per_atom": 22.95, "magnetic_order": "none", "formation_energy_with_spin_orbit_eV_per_atom": -0.658, "band_gap_with_spin_orbit_eV": 1.03, "least_direct_gap_with_spin_orbit_eV": 1.06, "dimensions_of_bonding": 3, "is_polar": true, "nearest_neighbours_Å": {"Pt–Se": 2.45, "Na–Pt": 3.03}, "neighbours": {"Na1": "3 Pt at 3.03 Å and 3 Se at 3.12 Å", "Na2": "3 Pt at 3.09 Å and 3 Se at 3.18 Å", "Pt1": "6 Se (3 at 2.52 and 3 at 2.53 Å) [PtSe₆ octahedron, angles 82 to 100°]", "Pt2": "4 Se (2 at 2.45 and 2 at 2.46 Å) and 2 Na at 3.03 and 3.09 Å [PtSe₄ square, angles 85 to 97°]", "Se1": "3 Pt (2 at 2.45 and 1 at 2.53 Å) and 1 Na at 3.12 Å", "Se2": "3 Pt (2 at 2.46 and 1 at 2.52 Å) and 1 Na at 3.18 Å"}, "shortest_distances_of_other_pairs_Å": {"Pt–Pt": 3.69}, "lowest_mixture_of_other_formulas": [{"formula": "Na2PtSe2", "space_group": "Cmc2_1", "share_of_atoms": 0.417, "formation_energy_eV_per_atom": -0.968, "structure_is_from": "the Materials Project"}, {"formula": "PtSe2", "space_group": "P-3m1", "share_of_atoms": 0.333, "formation_energy_eV_per_atom": -0.458, "structure_is_from": "the Materials Project"}, {"formula": "Pt5Se4", "space_group": "P2_1/c", "share_of_atoms": 0.25, "formation_energy_eV_per_atom": -0.375, "structure_is_from": "the Materials Project"}], "energy_above_that_mixture_meV_per_atom": -30}, "notes_on_the_results": {"notes": ["Through its 3 Se, Na1 shares edges with 3 Pt, and corners with 3 Pt. Through its 3 Se, Na2 shares a face with 1 Pt, and corners with 6 Pt. Through its 6 Se, Pt1 shares a face with 1 Na, edges with 6 Pt, and corners with 3 Na. Through its 4 Se, Pt2 shares edges with 1 Na and 2 Pt, and corners with 2 Na and 4 Pt (Pt–Se–Pt 98°).", "Another structure of this formula, one built by analogy with a form of KPt₂Se₃, in space group R-3m, lies 10 meV per atom above the crystal.", "The relaxed crystal is itself among the listed phases, one from the Materials Project, and the Materials Project or the COD lists a sample in its space group.", "No moments survive from a start with parallel spins.", "The band gap is indirect, from a point near k = (0.25, 0.2, 0) to M. At their nearest, the two edges' k-points lie 0.22 Å⁻¹ apart. The least direct gap lies at M. Here k is in the reciprocal axes of the conventional cell.", "Its band edges weren't searched for again with spin–orbit coupling, so its gap with that may be too wide."]}, "run_times": {"relaxation_and_ground_state": ["Our DFT code, r²SCAN single point, 3 runs (24 atoms): from 36 s (100 k-points) to 57 s (18 k-points, spin-polarised) on 4 vCPUs (Intel Xeon), summing to 2.2 min.", "Our DFT code, r²SCAN relaxation (24 atoms, 18 k-points, 5 steps): 39 s on 4 vCPUs (Intel Xeon 6975P-C).", "Our DFT code, r²SCAN single point with band energies, 3 runs (24 atoms, 18 k-points): from 32 s (bands at 14 k-points) to 1.7 min (bands at 23 k-points) on 4 vCPUs (Intel Xeon), summing to 3.1 min.", "Our DFT code, r²SCAN+SOC single point with band energies (24 atoms, 18 k-points, bands at 9 k-points): 4.8 min on 4 vCPUs (Intel Xeon Platinum 8175M).", "Together these used 43 vCPU-minutes."]}}